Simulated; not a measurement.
{"formula": "Cu(IO3)2·2H2O", "space_group": "P2_1/c", "property": "electric field gradients and quadrupole couplings", "method": {"name": "r²SCAN+rVV10", "program": "dft", "known_error": "In our tests on 74 crystals, none a known magnet or with a U, 83 quadrupole couplings lay typically 10% from the measured ones, but small ones can be far off, and in four salts with nearly degenerate d orbitals Fe's Mössbauer splittings were mostly 1.6 to 3 times too large."}, "notes": ["The gradients are for atoms at rest. Vzz is the tensor's principal value of largest size. A coupling is the size of eQVzz/h, for the isotope's tabulated quadrupole moment Q (Stone, IAEA, INDC(NDS)-0833, 2021). A site's number counts its element's sites in the structure's order.", "Spin–orbit coupling is left out, which can move the gradients at and beside I. In our tests it moved some heavy elements' by next to nothing, and Bi's in Bi₂Se₃ by over half.", "The gradients are those of the magnetic state, whose order, uneven filling of the orbitals or slight distortion can give a site a gradient or an asymmetry that the structure's symmetry forbids. Where it makes a site's atoms differ, the largest is given. An NQR line leaves out the hyperfine field of that order, which would split it.", "Our tests had no ²H. Where water or a CH₃, NH₃ or NH₄ group turns, a measured coupling is an average, and can be far smaller.", "The remaining notes are on the crystal's structure and ground state.", "Without a U, the gap in r²SCAN+rVV10 of a compound with moments on an open d shell can be several times too narrow.", "r²SCAN+rVV10 can choose the wrong magnetic order, or give one to a crystal that really has none."], "caution": "The crystal's structure or ground state is in some doubt; see the notes after the results.", "structure": {"cell": {"a": 6.658, "b": 4.66, "c": 11.198, "beta": 103.77}, "sites": [["Cu", "2a", 0, 0, 0], ["H", "4e", 0.1818, 0.0803, 0.428], ["H", "4e", 0.3432, 0.2344, 0.54], ["I", "4e", 0.2612, 0.6243, 0.2666], ["O", "4e", 0.0704, 0.6945, 0.8348], ["O", "4e", 0.2113, 0.7131, 0.6148], ["O", "4e", 0.2245, 0.2317, 0.9676], ["O", "4e", 0.4781, 0.6511, 0.8408]], "relaxed_in": "r²SCAN+rVV10", "starting_structure": "a measured one from the Crystallography Open Database"}, "values": {"sites": {"Cu": {"Vzz_1e21_V_per_m2": -17.3, "asymmetry": 0.1, "Vzz_axis": "at 86° to its shortest bond (to O)", "isotope": "63Cu", "quadrupole_coupling_size_MHz": 92.2, "highest_NQR_line_MHz": 46.2}, "H1": {"Vzz_1e21_V_per_m2": 2.97, "asymmetry": 0.12, "isotope": "2H", "quadrupole_coupling_size_MHz": 0.205, "highest_NQR_line_MHz": 0.16}, "H2": {"Vzz_1e21_V_per_m2": 2.7, "asymmetry": 0.11, "isotope": "2H", "quadrupole_coupling_size_MHz": 0.186, "highest_NQR_line_MHz": 0.145}, "I": {"Vzz_1e21_V_per_m2": -55.0, "asymmetry": 0.14, "isotope": "127I", "quadrupole_coupling_size_MHz": 916, "highest_NQR_line_MHz": 274}, "O1": {"Vzz_1e21_V_per_m2": 13.9, "asymmetry": 0.18, "isotope": "17O", "quadrupole_coupling_size_MHz": 8.63, "highest_NQR_line_MHz": 2.57}, "O2": {"Vzz_1e21_V_per_m2": 15.5, "asymmetry": 0.27, "isotope": "17O", "quadrupole_coupling_size_MHz": 9.57, "highest_NQR_line_MHz": 2.83}, "O3": {"Vzz_1e21_V_per_m2": -11.0, "asymmetry": 0.64, "isotope": "17O", "quadrupole_coupling_size_MHz": 6.78, "highest_NQR_line_MHz": 1.9}, "O4": {"Vzz_1e21_V_per_m2": 13.8, "asymmetry": 0.3, "isotope": "17O", "quadrupole_coupling_size_MHz": 8.54, "highest_NQR_line_MHz": 2.52}}}, "ground_state": {"method": "r²SCAN+rVV10", "program": "dft", "energy_above_hull_meV_per_atom": 0, "magnetic_order": "antiferromagnetic", "kind_of_order_is_decided_in_this_method": false}, "notes_on_the_results": {"notes": ["Among the atoms of Cu, Vzz lies along 2 different directions.", "By Löwdin's projections, Cu's d orbitals hold 9.24 electrons, and dxy + dx²−y² − (dxz + dyz)/2 − dz² is −0.67, with z along the axis of Vzz. These counts move charge from anions to cations, so they compare only between sites with like neighbours, and to about 0.03 electron. A positive imbalance makes Vzz more positive, but uneven p orbitals, which aren't counted, often outweigh it.", "The remaining notes are on the crystal's structure and ground state.", "The magnetic order is undecided, since the lowest states are too close to rank with confidence.", "The gap depends on the order: in r²SCAN+rVV10 and on the same k-points, another state, with a net moment of 1.0 μB per formula unit, has a gap that is 0.09 eV narrower."]}, "run_times": {"this_property": ["r²SCAN+rVV10 single point with electric field gradients (30 atoms, 120 k-points, spin-polarised): 59 s on 16 vCPUs (AMD EPYC).", "r²SCAN+rVV10 single point (30 atoms, 120 k-points, spin-polarised): 72 s on 16 vCPUs (AMD EPYC).", "Together these used 35 vCPU-minutes."]}}